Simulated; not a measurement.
{"material": "P6/mmm AlB₂(0001) on P6₃/mmc Tb(0001)", "family": "joints between two conductors", "design": {"substrate": "Tb", "film": "AlB2", "fit": 1}, "method": "One abrupt interface between two stoichiometric slabs in vacuum, at 0 K, with the film strained to the substrate. Indices are on the axes of each space group's standard setting. Each crystal was relaxed beforehand in r²SCAN+rVV10 in VASP. The learned potential PET-MAD ranked its faces and endings, and with D3 chose the arrangement, and but for magnetic metals and some other magnets set the film's thinning and inner displacements and each slab's far face, which DFT holds as they are. r²SCAN+rVV10 in our DFT code (PAW, 480 eV, dipole correction) relaxed up to 6 Å on each side of the interface, and the same atoms of each slab alone, for up to three pairs of endings. The values are those of the pair with the highest work of separation less the cost of its two cuts, which is the potential's less what the bare slabs gain in DFT.", "check_against_measurements": {"summary": "The works were compared with published values for 30 pairs. The 6 pairs of solid elements, whose values rest on estimated surface energies, were 0.27 J/m² off (root mean square), but the 24 of a metal on a carbide, nitride or boride, mostly measured as liquid drops and then raised by 28% (the median by which the solid metals' calculated surface energies exceed their liquids' measured surface tensions), were 1.3 J/m² too high on average, and their differences hardly beat predicting none (1.15 against 1.26 J/m²). The work functions of 41 faces, nearly all of elements, were 0.31 eV off, and 0.11 eV too low on average. Works between other compounds, and the distance, are unchecked. About a fifth of the library was added after this comparison: most of its magnets, ordered alloys and semimetals, every crystal of over 24 atoms, and those with Pr, Nd or a noble gas.", "properties": {"work of separation": {"bar": "missed, with an error in a change of 1.18 J/m², against a bar of 0.45 and 1.44 for predicting no change", "least_change_taken_as_resolved": "1.45 J/m²"}, "contact potential": {"bar": "missed, with an error in a change of 0.41 eV, against a bar of 0.30 and 0.82 for predicting no change", "least_change_taken_as_resolved": "0.45 eV"}}}, "known_limit": "Where our DFT code holds a lanthanide's 4f shell in the core, it uses pslibrary's PAW files with an added f projector. That projector was set by agreement with VASP, so a repeat in VASP isn't wholly independent.", "warnings": ["The 4f electrons of Tb are held in the core, as for a trivalent atom, by pslibrary's PAW files with an added f projector that was set by agreement with VASP.", "Nothing tests how far the two crystals would react in time, or whether this interface could be grown. Other faces, endings or oxygen contents can give very different values."], "substrate": {"formula": "Tb", "space_group": "P6_3/mmc", "lattice_lengths_A": [3.636, 3.636, 5.632], "face": "(0001)", "cells_in_the_ending": 1, "outer_planes_before_relaxing": "Tb, Tb at 2.8 Å", "bare_work_function_eV": 3.35}, "film": {"formula": "AlB2", "space_group": "P6/mmm", "lattice_lengths_A": [2.988, 2.988, 3.265], "face": "(0001)", "cells_in_the_ending": 1, "outer_planes_before_relaxing": "B₂, Al at 1.6 Å", "on_the_relaxed_bare_face": "each element's outermost atom lies at a depth of 0.0 Å for B and 1.4 Å for Al", "note": "The lattice lengths are the unstrained crystal's, and the bare levels the strained film's.", "bare_work_function_eV": 6.03}, "fit": "13 cells of AlB₂(0001) on 9 of Tb(0001), with [2-750] along [11-20], in 103.1 Å² and 201 atoms; the film is strained by +1.2% and +1.2% in the plane and +0.2% along its normal", "values": {"work_of_separation_J_per_m2": 4.25, "shortest_distance_across_A": 2.42, "contact_potential_eV": 2.68}, "standard_errors": {}, "definitions": {"work_of_separation_J_per_m2": "The energy to part the interface into two relaxed slabs, with the film still strained.", "shortest_distance_across_A": "The shortest distance between an atom of the substrate and one of the film.", "contact_potential_eV": "The film's work function less the substrate's, on the bare faces that join."}, "search": ["the learned potential PET-MAD, with D3's dispersion, relaxed 32 placings of 2 pairs of endings, and has a work of separation of 4.30 J/m² for this one", "Tb ends, before relaxing and in one cell of its face, in Tb, Tb at 2.8 Å", "AlB₂ ends, before relaxing and in one cell of its face, in B₂, Al at 1.6 Å", "the potential has no spin, and was given Y in place of Tb"], "other_endings": ["in the same DFT with AlB₂ ending in Al, B₂ at 1.6 Å, which ranks 1.32 J/m² behind: contact potential +0.67 eV and work of separation 2.92 J/m², with a bare work function of 4.02 eV for AlB₂ and Al–Tb nearest across (its joined cell's furthest atom, of Al, moved 2.96 Å; less sure, for a rearranged joined cell, a rearranged bare slab and the start of a reaction or of mixing)"], "bonding": "shortest distance across 2.42 Å (B–Tb, the film's atom first); contacts within 1.17 times their covalent radii and 0.7 Å of both atoms' shortest: B–Tb 48.5 per nm² at 2.42–2.98 Å", "structure": {"cell_A": [[10.908, 0.0, 0.0], [-5.454, 9.447, 0.0], [0.0, 0.0, 38.4]], "symbols": "Tb Tb Tb Tb Tb Tb Tb Tb Tb Tb Tb Tb Tb Tb Tb Tb Tb Tb Tb Tb Tb Tb Tb Tb Tb Tb Tb Tb Tb Tb Tb Tb Tb Tb Tb Tb Tb Tb Tb Tb Tb Tb Tb Tb Tb Al B B Al B B Al B B Al B B Al B B Al B B Al B B Al B B Al B B Al B B Al B B Al B B Al B B Al B B Al B B Al B B Al B B Al B B Al B B Al B B Al B B Al B B Al B B Al B B Al B B Al B B Al B B Al B B Al B B Al B B Al B B Al B B Al B B Al B B Al B B Al B B Al B B Al B B Al B B Al B B Al B B Al B B Al B B Al B B Al B B Al B B Al B B Al B B Al B B Al B B Al B B Al B B", "substrate_atoms": 45, "positions_from_the_learned_potential_A": [[1.82, 1.04, 6.71], [0.0, 2.1, 9.45], [1.82, 1.05, 12.3], [0.09, 2.1, 15.2], [2.06, 0.63, 18.15], [-0.0, 4.19, 6.71], [-1.82, 5.25, 9.45], [0.0, 4.2, 12.3], [-1.85, 5.18, 15.2], [0.02, 4.2, 18.08], [-1.82, 7.34, 6.71], [-3.64, 8.39, 9.45], [-1.82, 7.35, 12.3], [-3.56, 8.31, 15.13], [-1.32, 7.3, 18.16], [5.45, 1.04, 6.71], [3.64, 2.1, 9.45], [5.45, 1.05, 12.3], [3.64, 2.07, 15.11], [5.48, 1.05, 18.11], [3.64, 4.19, 6.71], [1.82, 5.25, 9.45], [3.64, 4.2, 12.3], [1.79, 5.32, 15.2], [3.38, 3.8, 18.16], [1.82, 7.34, 6.71], [0.0, 8.39, 9.45], [1.82, 7.35, 12.3], [0.04, 8.41, 15.11], [2.1, 7.72, 18.13], [9.09, 1.04, 6.71], [7.27, 2.1, 9.45], [9.09, 1.05, 12.3], [7.26, 2.12, 15.11], [8.91, 1.47, 18.16], [7.27, 4.19, 6.71], [5.45, 5.25, 9.45], [7.27, 4.2, 12.3], [5.34, 5.25, 15.15], [6.82, 4.22, 18.14], [5.45, 7.34, 6.71], [3.64, 8.39, 9.45], [5.45, 7.35, 12.3], [3.69, 8.5, 15.13], [5.48, 7.35, 18.06], [-1.66, 4.68, 31.69], [7.99, 3.47, 29.93], [7.57, 5.16, 29.93], [-1.67, 4.68, 28.33], [7.98, 3.46, 26.71], [7.56, 5.16, 26.71], [-1.67, 4.67, 25.08], [7.99, 3.46, 23.47], [7.57, 5.16, 23.49], [-1.67, 4.67, 21.83], [8.05, 3.47, 20.25], [7.59, 5.18, 20.34], [-3.76, 6.86, 31.69], [5.89, 5.65, 29.93], [5.47, 7.34, 29.93], [-3.77, 6.86, 28.33], [5.88, 5.64, 26.71], [5.46, 7.34, 26.71], [-3.77, 6.85, 25.08], [5.89, 5.64, 23.5], [5.47, 7.34, 23.5], [-3.75, 6.87, 21.83], [5.93, 5.69, 20.27], [5.48, 7.35, 20.46], [6.31, 3.95, 31.69], [5.05, 2.74, 29.93], [4.63, 4.43, 29.93], [6.3, 3.95, 28.33], [5.04, 2.74, 26.71], [4.62, 4.43, 26.71], [6.3, 3.95, 25.08], [5.05, 2.74, 23.42], [4.64, 4.43, 23.47], [6.31, 3.93, 21.75], [5.09, 2.8, 20.08], [4.67, 4.49, 20.25], [5.05, 9.04, 31.69], [3.79, 7.83, 29.93], [8.83, 0.07, 29.93], [5.04, 9.04, 28.33], [3.78, 7.82, 26.71], [8.82, 0.07, 26.71], [5.04, 9.03, 25.08], [3.79, 7.82, 23.5], [8.83, 0.07, 23.47], [5.04, 9.04, 21.83], [3.82, 7.79, 20.27], [8.86, 0.03, 20.26], [4.21, 6.13, 31.69], [2.95, 4.92, 29.93], [2.53, 6.61, 29.93], [4.2, 6.13, 28.33], [2.95, 4.92, 26.71], [2.53, 6.61, 26.71], [4.2, 6.13, 25.08], [2.96, 4.92, 23.49], [2.54, 6.61, 23.48], [4.22, 6.12, 21.83], [2.96, 4.94, 20.35], [2.54, 6.61, 20.34], [3.38, 3.23, 31.69], [2.11, 2.01, 29.93], [1.7, 3.71, 29.93], [3.36, 3.22, 28.33], [2.11, 2.01, 26.71], [1.69, 3.71, 26.71], [3.37, 3.22, 25.08], [2.12, 2.01, 23.47], [1.7, 3.7, 23.5], [3.4, 3.21, 21.76], [2.09, 2.07, 20.25], [1.68, 3.75, 20.28], [8.41, 1.77, 31.69], [7.15, 0.56, 29.93], [6.73, 2.25, 29.93], [8.4, 1.77, 28.33], [7.14, 0.56, 26.71], [6.72, 2.25, 26.71], [8.4, 1.77, 25.08], [7.15, 0.56, 23.42], [6.73, 2.25, 23.42], [8.38, 1.77, 21.76], [7.18, 0.51, 20.08], [6.8, 2.26, 20.08], [2.12, 8.31, 31.69], [0.86, 7.1, 29.93], [0.44, 8.79, 29.93], [2.11, 8.31, 28.33], [0.85, 7.1, 26.71], [0.43, 8.79, 26.71], [2.11, 8.31, 25.08], [0.86, 7.1, 23.47], [0.44, 8.79, 23.42], [2.1, 8.33, 21.75], [0.84, 7.06, 20.25], [0.41, 8.75, 20.08], [1.28, 5.41, 31.69], [0.02, 4.19, 29.93], [-0.4, 5.89, 29.93], [1.27, 5.4, 28.33], [0.01, 4.19, 26.71], [-0.41, 5.89, 26.71], [1.27, 5.4, 25.08], [0.02, 4.19, 23.5], [-0.4, 5.89, 23.5], [1.27, 5.42, 21.83], [0.02, 4.2, 20.47], [-0.42, 5.86, 20.28], [0.44, 2.5, 31.69], [10.09, 1.29, 29.93], [-1.24, 2.98, 29.93], [0.43, 2.5, 28.33], [10.08, 1.28, 26.71], [-1.25, 2.98, 26.71], [0.43, 2.49, 25.08], [10.09, 1.28, 23.49], [-1.24, 2.97, 23.5], [0.45, 2.5, 21.83], [10.11, 1.28, 20.35], [-1.19, 2.98, 20.28], [5.47, 1.05, 31.69], [-1.24, 9.28, 29.93], [3.79, 1.53, 29.93], [5.46, 1.04, 28.33], [-1.25, 9.28, 26.71], [3.78, 1.53, 26.71], [5.46, 1.04, 25.08], [-1.24, 9.28, 23.42], [3.8, 1.52, 23.42], [5.48, 1.05, 21.63], [-1.29, 9.29, 20.08], [3.78, 1.59, 20.08], [-0.82, 7.59, 31.69], [-2.08, 6.37, 29.93], [-2.5, 8.07, 29.93], [-0.83, 7.58, 28.33], [-2.09, 6.37, 26.71], [-2.51, 8.07, 26.71], [-0.83, 7.58, 25.08], [-2.08, 6.37, 23.49], [-2.5, 8.07, 23.47], [-0.81, 7.62, 21.76], [-2.09, 6.37, 20.35], [-2.55, 8.08, 20.26], [2.54, 0.32, 31.69], [-4.18, 8.55, 29.93], [0.86, 0.8, 29.93], [2.52, 0.32, 28.33], [-4.19, 8.55, 26.71], [0.85, 0.8, 26.71], [2.53, 0.31, 25.08], [-4.18, 8.55, 23.5], [0.86, 0.8, 23.49], [2.56, 0.33, 21.76], [-4.21, 8.56, 20.28], [0.85, 0.81, 20.34]], "relaxed_positions_A": [[1.82, 1.04, 6.71], [0.0, 2.1, 9.45], [1.82, 1.05, 12.3], [0.09, 2.09, 15.14], [2.09, 0.57, 18.09], [-0.0, 4.19, 6.71], [-1.82, 5.25, 9.45], [0.0, 4.2, 12.3], [-1.88, 5.17, 15.14], [0.01, 4.18, 18.02], [-1.82, 7.34, 6.71], [-3.64, 8.39, 9.45], [-1.82, 7.35, 12.3], [-3.56, 8.24, 15.11], [-1.22, 7.32, 18.11], [5.45, 1.04, 6.71], [3.64, 2.1, 9.45], [5.45, 1.05, 12.3], [3.6, 2.04, 15.08], [5.47, 1.05, 18.0], [3.64, 4.19, 6.71], [1.82, 5.25, 9.45], [3.64, 4.2, 12.3], [1.77, 5.33, 15.16], [3.35, 3.71, 18.11], [1.82, 7.34, 6.71], [0.0, 8.39, 9.45], [1.82, 7.35, 12.3], [0.06, 8.4, 15.08], [2.14, 7.81, 18.1], [9.09, 1.04, 6.71], [7.27, 2.1, 9.45], [9.09, 1.05, 12.3], [7.22, 2.15, 15.08], [8.83, 1.56, 18.11], [7.27, 4.19, 6.71], [5.45, 5.25, 9.45], [7.27, 4.2, 12.3], [5.27, 5.26, 15.12], [6.75, 4.22, 18.08], [5.45, 7.34, 6.71], [3.64, 8.39, 9.45], [5.45, 7.35, 12.3], [3.73, 8.55, 15.11], [5.5, 7.36, 18.02], [-1.65, 4.68, 31.65], [8.0, 3.47, 29.89], [7.58, 5.16, 29.89], [-1.66, 4.68, 28.29], [7.99, 3.47, 26.67], [7.57, 5.16, 26.67], [-1.66, 4.68, 25.03], [7.99, 3.47, 23.43], [7.57, 5.16, 23.44], [-1.67, 4.67, 21.78], [8.05, 3.47, 20.2], [7.58, 5.17, 20.31], [-3.75, 6.86, 31.65], [5.9, 5.65, 29.89], [5.48, 7.34, 29.89], [-3.76, 6.86, 28.29], [5.89, 5.65, 26.67], [5.47, 7.34, 26.67], [-3.76, 6.86, 25.03], [5.89, 5.65, 23.46], [5.47, 7.34, 23.47], [-3.74, 6.87, 21.77], [5.92, 5.68, 20.27], [5.47, 7.34, 20.44], [6.32, 3.96, 31.65], [5.06, 2.74, 29.89], [4.64, 4.44, 29.89], [6.31, 3.95, 28.29], [5.05, 2.74, 26.67], [4.63, 4.44, 26.67], [6.31, 3.95, 25.03], [5.05, 2.74, 23.38], [4.63, 4.43, 23.43], [6.31, 3.9, 21.67], [5.09, 2.8, 20.02], [4.67, 4.49, 20.2], [5.06, 9.04, 31.65], [3.8, 7.83, 29.89], [8.84, 0.08, 29.89], [5.05, 9.04, 28.29], [3.79, 7.83, 26.67], [8.83, 0.08, 26.67], [5.05, 9.04, 25.03], [3.8, 7.83, 23.46], [8.83, 0.08, 23.43], [5.04, 9.05, 21.77], [3.81, 7.79, 20.26], [8.87, 0.02, 20.19], [4.22, 6.14, 31.65], [2.96, 4.92, 29.89], [2.54, 6.62, 29.89], [4.21, 6.13, 28.29], [2.95, 4.92, 26.67], [2.53, 6.62, 26.67], [4.21, 6.13, 25.03], [2.95, 4.92, 23.44], [2.54, 6.61, 23.44], [4.21, 6.11, 21.77], [2.95, 4.94, 20.3], [2.54, 6.6, 20.31], [3.38, 3.23, 31.65], [2.12, 2.02, 29.89], [1.7, 3.71, 29.89], [3.37, 3.23, 28.29], [2.11, 2.01, 26.67], [1.69, 3.71, 26.67], [3.37, 3.22, 25.03], [2.11, 2.01, 23.43], [1.69, 3.7, 23.46], [3.42, 3.2, 21.67], [2.09, 2.06, 20.2], [1.69, 3.75, 20.26], [8.42, 1.78, 31.65], [7.16, 0.56, 29.89], [6.74, 2.26, 29.89], [8.41, 1.77, 28.29], [7.15, 0.56, 26.67], [6.73, 2.26, 26.67], [8.41, 1.77, 25.03], [7.15, 0.56, 23.38], [6.73, 2.25, 23.38], [8.36, 1.75, 21.67], [7.18, 0.51, 20.02], [6.79, 2.26, 20.01], [2.12, 8.32, 31.65], [0.86, 7.1, 29.89], [0.44, 8.8, 29.89], [2.11, 8.31, 28.29], [0.85, 7.1, 26.67], [0.44, 8.8, 26.67], [2.11, 8.31, 25.03], [0.86, 7.1, 23.43], [0.44, 8.8, 23.38], [2.08, 8.34, 21.67], [0.83, 7.05, 20.2], [0.41, 8.74, 20.01], [1.28, 5.41, 31.65], [0.02, 4.2, 29.89], [-0.4, 5.89, 29.89], [1.27, 5.41, 28.29], [0.02, 4.19, 26.67], [-0.4, 5.89, 26.67], [1.27, 5.4, 25.03], [0.02, 4.19, 23.47], [-0.4, 5.89, 23.46], [1.28, 5.42, 21.77], [0.02, 4.19, 20.44], [-0.42, 5.86, 20.27], [0.45, 2.5, 31.65], [10.09, 1.29, 29.89], [-1.23, 2.98, 29.89], [0.43, 2.5, 28.29], [10.08, 1.29, 26.67], [-1.24, 2.98, 26.67], [0.44, 2.5, 25.03], [10.09, 1.29, 23.44], [-1.24, 2.99, 23.46], [0.45, 2.49, 21.78], [10.11, 1.28, 20.3], [-1.2, 2.98, 20.27], [5.48, 1.05, 31.65], [-1.24, 9.28, 29.89], [3.8, 1.53, 29.89], [5.47, 1.05, 28.29], [-1.24, 9.28, 26.67], [3.79, 1.53, 26.67], [5.47, 1.04, 25.03], [-1.24, 9.28, 23.38], [3.79, 1.53, 23.38], [5.47, 1.04, 21.53], [-1.3, 9.28, 20.02], [3.77, 1.58, 20.01], [-0.81, 7.59, 31.65], [-2.07, 6.38, 29.89], [-2.49, 8.07, 29.89], [-0.82, 7.59, 28.29], [-2.08, 6.37, 26.67], [-2.5, 8.07, 26.67], [-0.82, 7.58, 25.03], [-2.08, 6.37, 23.44], [-2.5, 8.07, 23.43], [-0.81, 7.64, 21.67], [-2.09, 6.36, 20.3], [-2.56, 8.07, 20.2], [2.54, 0.32, 31.65], [-4.17, 8.56, 29.89], [0.86, 0.8, 29.89], [2.53, 0.32, 28.29], [-4.18, 8.55, 26.67], [0.85, 0.8, 26.67], [2.53, 0.32, 25.03], [-4.18, 8.55, 23.46], [0.86, 0.8, 23.44], [2.58, 0.34, 21.67], [-4.22, 8.56, 20.27], [0.85, 0.81, 20.31]], "largest_force_eV_per_A": 0.029}, "run_times": ["structure search with the learned potential PET-MAD and D3 (201 atoms): 812 s on 16 vCPUs (AMD EPYC).", "r²SCAN+rVV10 relaxation of a slab in our DFT code, 5 runs (45 to 201 atoms): 82 to 555 s each on 16 vCPUs (Intel Xeon).", "r²SCAN+rVV10 single point of a slab in our DFT code, 5 runs (45 to 201 atoms): 129 to 1,137 s each on 16 vCPUs (Intel Xeon)."]}